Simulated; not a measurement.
{"formula": "Ba2PrSbO6", "space_group": "Fm-3m", "property": "Bader charges", "method": {"name": "r²SCAN, with Bader's analysis of the density", "program": "our DFT code", "known_error": "In our tests on ten compounds of lanthanides with 4f in the core, our DFT code's charge on the lanthanide was 0.03 to 0.08 e higher than VASP's, and no other element's differed by more."}, "notes": ["A Bader charge is not an oxidation state: in a salt it's usually smaller, and in an alloy it also counts how the atoms share the space.", "Our own script averages the atoms' charges, and gives any maximum of the density on a bond between two like atoms of a non-metal or metalloid to those atoms.", "The values leave out spin–orbit coupling.", "The remaining notes are on the crystal's structure and ground state.", "A real form can lie above another if it is made at high pressure or temperature. DFT can also misrank two forms, as r²SCAN puts rutile above anatase, and hcp Co above bcc.", "Pr is calculated as trivalent, with its 4f electrons held in the core, so their moment and levels are left out. Its PAW file is pslibrary's, regenerated with an added f projector that was set by agreement with VASP.", "Pr's filled 4f level can really lie above the anions' bands, and narrow the gap greatly.", "The gap in r²SCAN is usually too narrow, unless a real 4f level lies inside it.", "The ground state's values with spin–orbit coupling are our DFT code's without it, plus the changes that VASP finds in r²SCAN, since our DFT code can't add it with our PAW files that hold 4f electrons in the core."], "caution": "The crystal's structure or ground state is in some doubt; see the notes after the results.", "values": {"mean_charges_e": {"Ba": 1.59, "Pr": 2.18, "Sb": 3.05, "O": -1.4}, "mean_basin_volumes_Å3": {"Ba": 24.2, "Pr": 16.1, "Sb": 8.7, "O": 14.7}}, "structure": {"cell": {"a": 8.639}, "sites": [["Ba", "8c", 0.25, 0.25, 0.25], ["Pr", "4a", 0, 0, 0], ["Sb", "4b", 0.5, 0.5, 0.5], ["O", "24e", 0.2699, 0, 0]], "relaxed_in": "r²SCAN", "starting_structure": "a calculated one from the Materials Project"}, "ground_state": {"method": "r²SCAN", "program": "our DFT code", "energy_above_hull_meV_per_atom": 8, "magnetic_order_without_4f_moments": "none"}, "notes_on_the_results": {"notes": ["The remaining notes are on the crystal's structure and ground state.", "The crystal lies 8 meV per atom above another structure of this formula, one from the Materials Project in space group R-3."]}, "run_times": {"this_property": ["Our DFT code, r²SCAN single point with Bader charges (10 atoms, 6×6×6 k-mesh): 12 s on 4 vCPUs (AMD EPYC)."]}}